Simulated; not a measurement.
{"formula": "C2H5CdN3O5S", "space_group": "P-1", "property": "lattice thermal conductivity", "of": {"temperature_K": 300}, "method": {"name": "the phonons' Boltzmann equation with three-phonon, four-phonon and isotope scattering, and wave-like tunnelling between branches, on forces from r²SCAN+rVV10", "program": "The DFT code, phono3py 4.13 and FourPhonon 1.3, with our own scripts for the force constants", "known_error": "In our tests near 300 K, some in PBEsol, crystals that were too anharmonic for this method or had imaginary modes came out at 0.3 to 4 times the measured value."}, "notes": ["An element's sites are numbered in the order in which the structure lists them.", "Wavevectors q are in the reciprocal axes of the conventional cell.", "The remaining notes are on the crystal's structure and ground state.", "The gap in r²SCAN+rVV10 is typically 20 to 30% too narrow, by our tests."], "caution": "Some of these results are doubtful; see the notes after them.", "values": {"conductivity_W_per_m_K": null}, "structure": {"cell": {"a": 5.517, "b": 7.774, "c": 9.347, "alpha": 77.82, "beta": 72.68, "gamma": 86.57}, "sites": [["Cd", "1a", 0, 0, 0], ["Cd", "1h", 0.5, 0.5, 0.5], ["C", "2i", 0.0034, 0.5663, 0.7706], ["C", "2i", 0.2958, 0.7301, 0.773], ["O", "2i", 0.2233, 0.2657, 0.5339], ["O", "2i", 0.2565, 0.9476, 0.1593], ["O", "2i", 0.2935, 0.6954, 0.3517], ["O", "2i", 0.3324, 0.137, 0.8034], ["O", "2i", 0.4615, 0.6811, 0.0841], ["N", "2i", 0.0889, 0.3419, 0.1208], ["N", "2i", 0.0951, 0.7629, 0.8824], ["N", "2i", 0.2468, 0.6084, 0.7011], ["H", "2i", 0.0379, 0.2763, 0.5642], ["H", "2i", 0.1065, 0.5262, 0.2558], ["H", "2i", 0.2704, 0.3395, 0.044], ["H", "2i", 0.2574, 0.1924, 0.6247], ["H", "2i", 0.4762, 0.7953, 0.7444], ["S", "2i", 0.4203, 0.7976, 0.1941]], "relaxed_in": "r²SCAN+rVV10", "starting_structure": "a measured one from the Crystallography Open Database"}, "ground_state": {"method": "r²SCAN+rVV10", "program": "dft", "energy_above_hull_meV_per_atom": 146, "magnetic_order": "none"}, "notes_on_the_results": {"notes": ["The conductivity isn't settled, since the calculation gives its phonons a mean width of 18.9% of their frequencies, counting none as over 100%, which is too wide for the method, whose limit is 8%. That width may be the method's error, since the crystal has stiff bonds, with phonons up to 3498 cm⁻¹, and where such bonds swing, as in a molecular ion, this method can overstate four-phonon scattering. Without four-phonon scattering, whose calculated rates are unsure once they are so high, the mean width would be 3.8%. The fitted force constants give no imaginary phonon.", "The solution itself came to 0.96 W/(m K), as a mean over directions. That and the figures below may be far off, and count as no values. In our tests, crystals that were too anharmonic mostly came out at 0.4 to 0.9 times their measured conductivities, but CuI at 4 times. The force constants were fitted to the forces in 142 randomly displaced supercells, with Born charges found by perturbation theory with r²SCAN.", "By direction, the solution came to 1.18 W/(m K) along a, 0.80 along b and 0.89 along c, and its principal values are 0.70, 0.93 and 1.25. The lowest lies 27° from the normal to a and c.", "The heat capacity is 1.81 MJ/(m³ K). In displacements as large as classical thermal motion's, the cubic forces are 13% of the harmonic ones. The strongest bonds set that figure, which says little of a loosely held atom. Over all the modes, most of which carry little heat, the phonons' widths are on average 18.9% of their frequencies, and would be 3.8% without four-phonon scattering. Four-phonon collisions make 49% of the scattering of those that carry the heat.", "Half of the heat is carried by phonons below 35 cm⁻¹, and nine tenths below 198, in a spectrum that reaches 3498 and whose widest gap runs from 1679 to 2922. Half is carried by free paths of over 4.2 nm, in modes that hold 0.84% of the heat capacity. Half is carried by phonons that are faster than 2.0 km/s, and half by those that live longer than 2.0 ps. These medians follow whichever modes still carry the heat, so more scattering can raise them.", "By frequency, in steps of 25 cm⁻¹ from zero, the shares of the heat are 21, 47, 10, 3, 3, 3, 3, 1, 2 and 3%, with 4% above 250. By branch, counted from the lowest at each wavevector, the first 6 carry 26, 31, 13, 5, 2 and 1%, and the other 96 together 22%.", "These are the 8 modes with the largest shares of the heat on this mesh of 175 wavevectors, each with its number of equivalent wavevectors, its frequency, speed and lifetime, and their joint share: branch 2 at q = (1/7, 0, 1/7), ×2, 25 cm⁻¹, 2.9 km/s, 5.9 ps, 3.7%; branch 3 at q = (0, 1/5, 0), ×2, 26 cm⁻¹, 2.9 km/s, 5.0 ps, 3.4%; branch 2 at q = (0, 0, 1/5), ×2, 22 cm⁻¹, 3.3 km/s, 4.8 ps, 3.3%; branch 2 at q = (0, 1/5, 0), ×2, 22 cm⁻¹, 2.6 km/s, 6.1 ps, 3.1%; branch 2 at q = (1/7, 0, −2/35), ×2, 25 cm⁻¹, 2.7 km/s, 5.5 ps, 3.1%; branch 2 at q = (1/7, 0, 12/35), ×2, 26 cm⁻¹, 3.0 km/s, 5.7 ps, 3.0%; branch 1 at q = (0, 1/5, 0), ×2, 20 cm⁻¹, 2.2 km/s, 6.3 ps, 2.4%; branch 2 at q = (1/7, −1/5, 1/7), ×2, 29 cm⁻¹, 3.6 km/s, 2.8 ps, 2.2%. The modes nearest Γ also stand for the longer waves that the mesh misses, so their shares, and those of the lowest frequencies, depend on the mesh. The four-phonon rates are sampled at random, so the lifetime and share of a mode that is scattered mostly that way can be far off.", "It would be 54% higher without four-phonon scattering, the same with one isotope of each element, and the same by relaxation times, which treat every collision as resisting the flow. Tunnelling between modes gives 68% of it, or 0.65 W/(m K), which is left out of the shares of the heat above. Our own correction for the longest sound waves, which phono3py's mesh samples poorly, gives 6% of the conductivity. In grains of 100 nm, whose walls scatter every phonon, it is 0.94 W/(m K), or 98% as much. That includes 0.65 W/(m K) of tunnelling, which was calculated again with the walls' scattering added to the modes' widths. Of the heat in those grains, tunnelling aside, half is carried below 37 cm⁻¹ and nine tenths below 206, and the lowest three branches carry 68%. With tunnelling, the conductivity within such a grain is 1.16 W/(m K) along a, 0.77 along b and 0.87 along c. Tunnelling isn't calculated again for the mean values without four-phonon scattering and with one isotope of each element, but is held at 0.65 W/(m K).", "By the fitted force constants, the lowest optical mode at Γ is 46 cm⁻¹, with 45% of its kinetic energy on Cd (29% on Cd1 and 16% on Cd2), 31% on O (15% on O2) and 10% on N; and the lowest mode of the waves that double the cell, at q = (0, 1/2, 1/2), is 17 cm⁻¹, with 53% of its kinetic energy on Cd (29% on Cd1 and 24% on Cd2), 28% on O and 11% on S. Under 40 cm⁻¹ the fit can be off by tens of cm⁻¹, and can hide a weak instability. A mode can be low because its atoms are heavy, so these shares needn't show which atom is held most loosely.", "At 300 K its phonons are strongly damped. Heat then also shifts their frequencies, which is left out, and can change the value by a third or more. The widths and the four-phonon share may be too high, and the conductivity too low, since the crystal has stiff bonds, with phonons up to 3498 cm⁻¹, and where such bonds swing, as in a molecular ion, this method can overstate four-phonon scattering. Hydrogen's zero-point motion is large, and its effect on the force constants is left out. In our test, r²SCAN gave LiH 1.5 times its measured conductivity, and NaH 3 times a pressed pellet's.", "In its harmonic spectrum, by frozen waves, a mode at Γ or on the zone's boundary is too soft, beside the calculation's noise, to be sure of its frequency or that it's real."]}, "run_times": {"this_property": ["Drawing of randomly displaced supercells: 10 s on 4 vCPUs (AMD EPYC).", "r²SCAN+rVV10 single point, 146 runs: from 6 s (102 atoms, 4 k-points) to 78 s (170 atoms, 6 k-points) on 16 vCPUs, summing to 44 min.", "r²SCAN DFPT permittivity and Born charges with their ground state (34 atoms, 32 k-points, further k-points of its own for the field's response): 24 s on 16 vCPUs (Intel Xeon).", "phono3py and FourPhonon, phonon Boltzmann transport with three-phonon scattering and randomly sampled four-phonon processes, after a fit of force constants to given forces (34 atoms, 175 three-phonon q-points): 35 min on 32 vCPUs (AMD EPYC).", "Together these used 30 vCPU-hours."]}}